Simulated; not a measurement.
{"formula": "Co2VGe", "space_group": "P6_3/mmc", "property": "Bader charges", "method": {"name": "r²SCAN, with Bader's analysis of the density", "program": "our DFT code", "known_error": "In our tests on over 100 crystals, our DFT code's and VASP's mean charges of an element differed by 0.01 e in the median, and by about 0.3 e at most, in perchlorates, where our DFT code's match a calculation with all the electrons."}, "notes": ["A Bader charge is not an oxidation state: in a salt it's usually smaller, and in an alloy it also counts how the atoms share the space.", "Our own script averages the atoms' charges, and gives any maximum of the density on a bond between two like atoms of a non-metal or metalloid to those atoms.", "Electrons between the atoms, as in an electride, count as an atom's unless the density has a maximum there.", "The remaining notes are on the crystal's structure and ground state.", "r²SCAN puts the magnetic metals Cr, Fe and Co too low in energy beside many of their compounds, so one that has been made can seem unstable, most of all where that element is among its competing phases.", "r²SCAN can give a metal moments that are too large, or that the real one lacks, and can choose the wrong order."], "caution": "The crystal's structure or ground state is in some doubt; see the notes after the results.", "structure": {"cell": {"a": 3.872, "c": 7.51}, "sites": [["Co", "4f", "1/3", "2/3", 0.5927], ["V", "2c", "1/3", "2/3", 0.25], ["Ge", "2a", 0, 0, 0]], "relaxed_in": "r²SCAN", "starting_structure": "a calculated one from the Open Quantum Materials Database"}, "values": {"mean_charges_e": {"Co": -0.51, "V": 1.16, "Ge": -0.14}, "mean_basin_volumes_Å3": {"Co": 12.2, "V": 10.0, "Ge": 14.3}}, "ground_state": {"method": "r²SCAN", "program": "our DFT code", "energy_above_hull_meV_per_atom": 163, "magnetic_order": "antiferromagnetic"}, "notes_on_the_results": {"notes": ["The remaining notes are on the crystal's structure and ground state.", "Another structure of this formula, one from the Materials Project in space group Fm-3m, lies 125 meV per atom below the crystal.", "In its magnetic order, a distortion strains the crystal by up to 0.3% and shifts atoms by up to 0.03 Å, which is averaged out in the structure that is given."]}, "run_times": {"this_property": ["Our DFT code, r²SCAN single point with Bader charges (16 atoms, 686 k-points, spin-polarised): 2.0 min on 16 vCPUs (Intel Xeon)."]}}